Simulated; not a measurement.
{"formula": "Sn2P2S6", "space_group": "P2_1/c", "property": "quasiparticle band gap", "method": {"name": "G₀W₀ from r²SCAN, without phonons or spin–orbit coupling, but for the values that name the coupling", "program": "dft", "known_error": "In our tests on 16 semiconductors with heavy atoms, none an oxide, G₀W₀ from r²SCAN missed the measured band gap by 0.2 eV on average without spin–orbit coupling, and by 0.13 with it."}, "notes": ["For the gap with spin–orbit coupling, each band edge is moved as the coupling moves it in r²SCAN.", "The DFT code gives the quasiparticle levels, and our own scripts extrapolate them in plane waves and k-points and interpolate them onto a denser mesh of k-points.", "Coordinates of k are in the reciprocal axes of the conventional cell.", "The remaining notes are on the crystal's structure and ground state.", "A real form can lie above another if it is made at high pressure or temperature. DFT can also misrank two forms, as r²SCAN puts rutile above anatase, and hcp Co above bcc."], "caution": "The crystal's structure or ground state is in some doubt; see the notes after the results.", "values": {"band_gap_eV": 2.82, "gap_type": "indirect", "valence_top_at": "near k = (0, 0.31, 0)", "conduction_bottom_at": "zone-boundary point k = (0.5, 0, 0)", "least_direct_gap_eV": 2.98, "least_direct_gap_at": "near k = (0.5, 0.21, 0)", "numerical_error_eV": 0.06, "quasiparticle_weight_at_valence_top": 0.77, "quasiparticle_weight_at_conduction_bottom": 0.79, "gap_between_the_same_states_in_r²SCAN_eV": 2.02, "gap_between_the_same_states_with_bare_exchange_eV": 7.4, "band_gap_with_spin_orbit_eV": 2.79, "valence_top_with_spin_orbit_at": "near k = (0.13, 0.33, −0.17)", "least_direct_gap_with_spin_orbit_eV": 2.95}, "structure": {"cell": {"a": 6.575, "b": 7.657, "c": 11.508, "beta": 123.83}, "sites": [["Sn", "4e", 0.2397, 0.1491, 0.2832], ["P", "4e", 0.1243, 0.605, 0.0711], ["S", "4e", 0.097, 0.2024, 0.94], ["S", "4e", 0.2986, 0.6871, 0.9792], ["S", "4e", 0.3538, 0.0008, 0.7625]], "relaxed_in": "r²SCAN", "starting_structure": "a calculated one from the Materials Project"}, "ground_state": {"method": "r²SCAN", "program": "dft", "energy_above_hull_meV_per_atom": 7, "band_gap_eV": 2.02, "band_gap_with_spin_orbit_eV": 1.99, "magnetic_order": "none"}, "notes_on_the_results": {"notes": ["On 16 k-points, with the screening and the empty bands cut off at 100 eV, G₀W₀'s gap is an unconverged 2.68 eV. Extrapolating the mesh, from 8 and 16 points, changes that by −0.02 eV. Extrapolating the basis, by runs with harder PAW files and cutoffs of up to 260 eV on a coarser mesh, and by a remainder that is fitted to higher cutoffs in small cells, changes it by +0.16 eV. An edge lies between the mesh's points, where the correction is interpolated. The numerical error is about ±0.06 eV, mostly from the basis.", "The remaining notes are on the crystal's structure and ground state.", "The crystal lies 7 meV per atom above another structure of this formula, a measured one (COD 7222638) in space group Pc."]}, "run_times": {"this_property": ["G₀W₀@r²SCAN quasiparticle energies with their ground state, 3 runs (20 atoms): from 47 s (8 k-points, 1,167 bands, 100 eV screening cutoff) to 54 s (16 k-points, 1,167 bands, 100 eV screening cutoff) on 16 vCPUs (Intel Xeon), summing to 2.5 min.", "G₀W₀@r²SCAN quasiparticle energies with their ground state, 2 runs (20 atoms, 2 k-points): 50 s (1,167 bands, 100 eV screening cutoff) and 1.9 min (1,266 bands, 105 eV screening cutoff) on 4 vCPUs (Intel Xeon).", "G₀W₀@r²SCAN quasiparticle energies with their ground state (20 atoms, 2 k-points, 4,672 bands, 260 eV screening cutoff): 78 s on 60 vCPUs (Intel Xeon).", "r²SCAN single point with band energies, 2 runs (20 atoms, 24 k-points): 16 s (bands at 4 k-points) and 23 s (bands at 2 k-points) on 4 vCPUs (Intel Xeon).", "r²SCAN+SOC single point with band energies (20 atoms, 24 k-points, with a search for the band edges over many further k-points): 40 s on 16 vCPUs (Intel Xeon).", "Together these used 2.4 vCPU-hours."]}}